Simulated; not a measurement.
{"series": "Mg on B's site in different crystals, at a charge of −1, as a scatterer of heat", "what_changes": "the host, in order of its own conductivity", "about": "These values are gathered from the members' own records, and the series may have further members that aren't given here. A pair of members is compared in the methods that have both. The methods disagree on it if two put it in opposite orders, each by more than any stated margin, and it's otherwise too close to tell if one is within that margin. Signs are counted likewise. A percentage is null where the mean size is within the margin. Agreement between methods doesn't show that they're right.", "quantities": [{"quantity": "the thermal resistivity that 1e20 defects per cm³ add at 300 K, in m K/kW", "methods_and_checks": ["Each value is from VASP's force constants in that method, our T-matrix for one defect, and phono3py's Boltzmann equation, with our own sum over the three lowest branches. HSE06 and PBEsol take part of their force constants from r²SCAN, so the three aren't independent. Scattering by free carriers is left out, and for dopants that give them the measured added resistivity is typically four times r²SCAN's. For other impurities r²SCAN's is typically off by a factor of 1.6, either way. Both missed our pass mark of 1.5. Defects nearly always lower the conductivity, so the tally of signs says little here."], "members": [{"member": "BP", "r²SCAN": 4.25, "HSE06": 4.09, "PBEsol": 4.47}, {"member": "cubic BN", "r²SCAN": 1.5, "HSE06": 1.4, "PBEsol": 1.45}, {"member": "BAs", "r²SCAN": 7.46, "HSE06": 7.26, "PBEsol": 7.57}], "agreement": {"all methods": {"on_each_member's_sign": {"agree": 3, "disagree": 0}, "on_each_pair's_order": {"agree": 3, "disagree": 0}}, "HSE06 against r²SCAN": {"on_each_member's_sign": {"agree": 3, "disagree": 0}, "on_each_pair's_order": {"agree": 3, "disagree": 0}, "mean_difference": -0.153, "mean_absolute_difference_as_percent_of_the_mean_size": 3.5, "mean_absolute_difference_in_changes_between_members_as_percent_of_their_mean_size": 1.7}, "PBEsol against r²SCAN": {"on_each_member's_sign": {"agree": 3, "disagree": 0}, "on_each_pair's_order": {"agree": 3, "disagree": 0}, "mean_difference": 0.0933, "mean_absolute_difference_as_percent_of_the_mean_size": 2.9, "mean_absolute_difference_in_changes_between_members_as_percent_of_their_mean_size": 4.5}}}, {"quantity": "the fall in the conductivity, as a mean over directions, at 300 K with 1e20 defects per cm³, in per cent", "methods_and_checks": ["Each value is from VASP's force constants in that method, our T-matrix for one defect, and phono3py's Boltzmann equation, with our own sum over the three lowest branches. HSE06 and PBEsol take part of their force constants from r²SCAN, so the three aren't independent. Scattering by free carriers is left out, and for dopants that give them the measured added resistivity is typically four times r²SCAN's. For other impurities r²SCAN's is typically off by a factor of 1.6, either way. Both missed our pass mark of 1.5. Defects nearly always lower the conductivity, so the tally of signs says little here."], "members": [{"member": "BP", "r²SCAN": 65.7, "HSE06": 67.7, "PBEsol": 68.0}, {"member": "cubic BN", "r²SCAN": 54.3, "HSE06": 55.1, "PBEsol": 55.0}, {"member": "BAs", "r²SCAN": 91.5, "HSE06": 92.2, "PBEsol": 90.4}], "agreement": {"margin": 1.0, "all methods": {"on_each_member's_sign": {"agree": 3, "disagree": 0}, "on_each_pair's_order": {"agree": 3, "disagree": 0}}, "HSE06 against r²SCAN": {"on_each_member's_sign": {"agree": 3, "disagree": 0}, "on_each_pair's_order": {"agree": 3, "disagree": 0}, "mean_difference": 1.17, "mean_absolute_difference_as_percent_of_the_mean_size": 1.7, "mean_absolute_difference_in_changes_between_members_as_percent_of_their_mean_size": 3.5}, "PBEsol against r²SCAN": {"on_each_member's_sign": {"agree": 3, "disagree": 0}, "on_each_pair's_order": {"agree": 3, "disagree": 0}, "mean_difference": 0.633, "mean_absolute_difference_as_percent_of_the_mean_size": 1.9, "mean_absolute_difference_in_changes_between_members_as_percent_of_their_mean_size": 9.1}}}, {"quantity": "the guest's mean stiffness against being moved alone, as a change in per cent from that of the atom that it replaces", "methods_and_checks": ["Each value is from VASP's force constants in that method, our T-matrix for one defect, and phono3py's Boltzmann equation, with our own sum over the three lowest branches. HSE06 and PBEsol take part of their force constants from r²SCAN, so the three aren't independent. Scattering by free carriers is left out, and for dopants that give them the measured added resistivity is typically four times r²SCAN's. For other impurities r²SCAN's is typically off by a factor of 1.6, either way. Both missed our pass mark of 1.5."], "members": [{"member": "BP", "r²SCAN": -20.0, "HSE06": -24.0, "PBEsol": -25.0}, {"member": "cubic BN", "r²SCAN": -8.0, "HSE06": -11.0, "PBEsol": -10.0}, {"member": "BAs", "r²SCAN": -15.0, "HSE06": -20.0, "PBEsol": -19.0}], "agreement": {"margin": 2.0, "all methods": {"on_each_member's_sign": {"agree": 3, "disagree": 0}, "on_each_pair's_order": {"agree": 3, "disagree": 0}}, "HSE06 against r²SCAN": {"on_each_member's_sign": {"agree": 3, "disagree": 0}, "on_each_pair's_order": {"agree": 3, "disagree": 0}, "mean_difference": -4.0, "mean_absolute_difference_as_percent_of_the_mean_size": 27.9, "mean_absolute_difference_in_changes_between_members_as_percent_of_their_mean_size": 16.7}, "PBEsol against r²SCAN": {"on_each_member's_sign": {"agree": 3, "disagree": 0}, "on_each_pair's_order": {"agree": 3, "disagree": 0}, "mean_difference": -3.67, "mean_absolute_difference_as_percent_of_the_mean_size": 25.6, "mean_absolute_difference_in_changes_between_members_as_percent_of_their_mean_size": 25.0}}}]}